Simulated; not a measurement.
{"formula": "Ba2AuZn6Al", "space_group": "C2/m", "property": "optical response and colour of a metal", "method": {"name": "r²SCAN", "program": "dft", "known_error": "In our tests on 21 metals, its reflectance near 633 nm missed the measured one by 4 percentage points in the median, but by 19 to 28 in copper, TiN and AuAl₂, and in an earlier test by 38 in VN."}, "notes": ["The spectrum is that of independent particles, without local fields or spin–orbit coupling. The free electrons' damping isn't calculated, but taken as 0.1 eV. The transitions between bands are smeared by 0.1 eV, and their lifetimes, which would smooth peaks and dips, are left out.", "A reflectance is a flat surface's at normal incidence, and the colour is that of its mirror reflection in daylight. They and ε are means over polarisations. The film is free-standing and has that mean ε, and the sunlight is AM1.5G. The sphere is far smaller than the wavelength, and a value for a range is a mean over photon energy.", "The lowest plasmon is taken as the first energy at which ε₁ rises through zero with an ε₂ under 2, or under 5 if that zero is sharp. The strongest peak of energy loss can lie far higher. Over 8 eV ε₁ often grazes zero, so the plasmon can be many eV wide, and another zero could have counted. Its energy hasn't been tested against measurement."], "values": {"unscreened_plasma_energy_of_free_electrons_eV": 3.13, "least_unscreened_plasma_energy_over_polarisations_eV": 2.61, "polarisation_of_plasmon_and_onset": "in the direction in which the crystal conducts best", "lowest_plasmon_eV": 10.34, "interband_onset_eV": null, "reflectance_percent": {"450 nm": 58, "550 nm": 60, "633 nm": 65, "650 nm": 65}, "permittivity_at_633_nm": {"ε1": -10, "ε2": 21}, "interband_ε2": {"0.5 eV": 72, "0.75 eV": 51, "1 eV": 38, "1.25 eV": 35, "1.5 eV": 34, "2 eV": 19, "3 eV": 12, "5 eV": 3.9}, "plasmonic_quality_−ε1/ε2_at_633_nm": 0.5, "colour_CIELAB": {"L*": 82, "a*": 4, "b*": 2, "C*": 4}, "sunlight_absorbed_by_an_opaque_piece_percent": 37, "daylight_through_a_10_nm_film_percent": 27, "width_of_hyperbolic_range_eV": 0.0, "absorption_of_a_small_sphere_in_water_um2_per_um3": {"400 to 700 nm": 17, "700 to 1350 nm": 4.3}, "mean_interband_ε2_from_800_to_2500_nm": 44}, "structure": {"cell": {"a": 12.345, "b": 6.152, "c": 7.725, "beta": 128.5}, "sites": [["Ba", "4i", 0.2361, 0, 0.6398], ["Au", "2a", 0, 0, 0], ["Zn", "4i", 0.249, 0, 0.1366], ["Zn", "8j", 0.0677, 0.271, 0.8341], ["Al", "2d", 0, 0.5, 0.5]], "relaxed_in": "r²SCAN", "starting_structure": "a calculated one from the Alexandria database"}, "ground_state": {"method": "r²SCAN", "program": "dft", "energy_above_hull_meV_per_atom": 103, "magnetic_order": "none"}, "notes_on_the_results": {"notes": ["The free electrons' plasma energy is 3.13 eV (3.5 nearly perpendicular to the bc plane, 3.2 along b and 2.6 at 5° from c). The plasmon is given for light polarised in the direction in which the crystal conducts best. With the transitions between bands, the lowest plasmon lies at 10.34 eV, where that polarisation's ε₁ rises through zero and ε₂, with the free electrons' part, is 0.84.", "For light polarised in the direction in which the crystal conducts best, the ε₂ of the transitions between bands is already over 1 at 0.3 eV, the lowest energy that is looked at, so no onset is given. A clear window, in which it stays under 1 just above the plasmon, is looked for only where the plasmon lies under 5 eV.", "At 633 nm, depending on the polarisation, the reflectance runs from 62 to 70%, a contrast of 8 points.", "The absorption of a small sphere of it in water has no strong, clear peak between 0.5 and 5 eV, but rises to 134 μm² per μm³ by 5 eV. The sphere's plasmon needs ε₁ near −3.5 and a small ε₂.", "From 0.32 eV to 1.38 eV, ε₁ is negative for one polarisation and positive for another. But to count as hyperbolic it has to be larger in size than ε₂ in both, and no such range is 0.05 eV wide. Within that stretch it comes nearest at 1.14 eV, where ε is −8.8 + 36i at 62° from c and 9.2 + 38i at 24° from a."]}, "run_times": {"this_property": ["r²SCAN single point with independent-particle optics (10 atoms, 288 k-points, 144-point k-mesh for the optics, 133 bands, k·p interpolation between the k-points): 29 s on 16 vCPUs (AMD EPYC)."]}}